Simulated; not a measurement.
{"formula": "La6CoGa3", "space_group": "P2_1/c", "property": "orbital make-up of the electronic states", "method": {"name": "r²SCAN, with Löwdin's projections of the states", "program": "our DFT code", "known_error": "In our tests on 61 crystals, our DFT code and VASP agreed within 0.05 eV on a centre and 1 point on a share nine times in ten, but another choice of orbitals often changes a share by 10 to 60% of itself, and typically moves a centre by 0.1 eV, or by 0.3 for an early metal's d and 0.7 for a metal's p."}, "notes": ["Our DFT code projects the states on free atoms' orbitals, made orthogonal by Löwdin's method, and our own script averages over energy, so counts and shares are approximate.", "A shell's centre is the mean energy of the middle 80% of its filled states, over all its element's atoms, and its marks are the means around their 10% and 90% points. Its count includes its share of the bonds, so a formally empty shell has one too.", "Energies are from the Fermi level, and states are counted down to −12 eV, or −17 for La 5d, Ga 4s and Ga 4p. A shell may have gaps between its marks, so its centre is a mean and needn't be a level. Weight in a distant band can pull a mark far out, and the centre too.", "Densities of states are of both spins, and are converged to about 5%, except beside narrow peaks and in dips. Those at the Fermi level are averaged over about 0.1 eV, so beside a steep edge they take in its tail.", "The rest of the states lies in shells that aren't named, such as most elements' outer s, or in no orbital, as between the atoms. Most metals' empty p shells aren't projected on, so their neighbours' counts and shares take in part of that weight.", "The d shell of La is wide enough to take in part of the neighbours' states, so its weight in the filled states and at the Fermi level can be too high.", "The f shell of La is empty in the free atom, so its count is mixed in from other states, and its weight in the filled states and at the Fermi level depends much on the projection.", "The remaining notes are on the crystal's structure and ground state.", "r²SCAN puts the magnetic metals Cr, Fe and Co too low in energy beside many of their compounds, so one that has been made can seem unstable, most of all where that element is among its competing phases."], "values": {"filled_shells": {"La 5d": {"electrons_per_atom": 2.2, "centre_eV": -1.47, "lower_mark_eV": -4.5, "upper_mark_eV": -0.3}, "La 4f": {"electrons_per_atom": 0.2, "centre_eV": -0.92, "lower_mark_eV": -2.5, "upper_mark_eV": -0.1}, "Co 3d": {"electrons_per_atom": 7.9, "centre_eV": -1.44, "lower_mark_eV": -2.1, "upper_mark_eV": -0.6}, "Ga 4s": {"electrons_per_atom": 1.2, "centre_eV": -5.64, "lower_mark_eV": -6.1, "upper_mark_eV": -4.7}, "Ga 4p": {"electrons_per_atom": 2.1, "centre_eV": -1.14, "lower_mark_eV": -2.9, "upper_mark_eV": -0.3}}, "states_at_the_fermi_level_per_eV_per_atom": 0.97, "mean_states_per_eV_per_atom_in_ranges_from_the_fermi_level": {"−1.5 to 0 eV": 1.16, "−0.3 to 0 eV": 0.99, "0 to 0.3 eV": 0.76, "0 to 1.5 eV": 0.92}, "shares_at_the_fermi_level_percent": {"La 5d": 54, "Ga 4p": 24, "La 4f": 9, "Co 3d": 6, "Ga 4s": 1, "the rest": 7}, "states_at_the_fermi_level_per_eV_per_atom_of_its_element": {"La 5d": 0.88, "La 4f": 0.14, "Co 3d": 0.61, "Ga 4s": 0.024, "Ga 4p": 0.77}}, "structure": {"cell": {"a": 5.449, "b": 9.3, "c": 12.3, "beta": 116.31}, "sites": [["La", "4e", 0.0405, 0.176, 0.5461], ["La", "4e", 0.2353, 0.5015, 0.7295], ["La", "4e", 0.4278, 0.1593, 0.9423], ["Co", "2a", 0, 0, 0], ["Ga", "2d", 0.5, 0, 0.5], ["Ga", "4e", 0.2467, 0.6646, 0.2516]], "relaxed_in": "r²SCAN", "starting_structure": "a calculated one from the Alexandria database"}, "ground_state": {"method": "r²SCAN", "program": "our DFT code", "energy_above_hull_meV_per_atom": 100, "magnetic_order": "none"}, "notes_on_the_results": {"notes": ["Within 1.5 eV of the Fermi level the density of states, per eV and atom and averaged over about 0.1 eV, is highest (1.52) at −0.85 eV. It stays above half of that from −2.28 to +0.13 eV, which reaches beyond those 1.5 eV. Within 1.5 eV of the Fermi level it is lowest (0.50) at +0.30 eV."]}, "run_times": {"this_property": ["Our DFT code, r²SCAN single point with density of states (20 atoms, 112 k-points, 504-point k-mesh for the density of states): 4.2 min on 16 vCPUs (Intel Xeon)."]}}